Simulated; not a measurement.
{"formula": "TiPdZn", "space_group": "Ama2", "property": "Bader charges", "method": {"name": "r²SCAN, with Bader's analysis of the density", "program": "our DFT code", "known_error": "In our tests on over 100 crystals, our DFT code's and VASP's mean charges of an element differed by 0.01 e in the median, and by about 0.3 e at most, in perchlorates, where our DFT code's match a calculation with all the electrons."}, "notes": ["A Bader charge is not an oxidation state: in a salt it's usually smaller, and in an alloy it also counts how the atoms share the space.", "Our own script averages the atoms' charges, and gives any maximum of the density on a bond between two like atoms of a non-metal or metalloid to those atoms.", "Electrons between the atoms, as in an electride, count as an atom's unless the density has a maximum there.", "The remaining notes are on the crystal's structure and ground state.", "r²SCAN can give a metal moments that are too large, or that the real one lacks, and can choose the wrong order."], "caution": "The crystal's structure or ground state is in some doubt; see the notes after the results.", "structure": {"cell": {"a": 4.586, "b": 4.694, "c": 8.29}, "sites": [["Ti", "4b", 0.25, 0.2087, 0], ["Pd", "4b", 0.25, 0.1991, 0.3274], ["Zn", "4b", 0.25, 0.2027, 0.6686]], "relaxed_in": "r²SCAN", "starting_structure": "a calculated one from the Alexandria database"}, "values": {"mean_charges_e": {"Ti": 1.32, "Pd": -1.07, "Zn": -0.25}, "mean_basin_volumes_Å3": {"Ti": 10.8, "Pd": 19.3, "Zn": 14.5}}, "ground_state": {"method": "r²SCAN", "program": "our DFT code", "energy_above_hull_meV_per_atom": 21, "magnetic_order": "antiferromagnetic"}, "notes_on_the_results": {"notes": ["The remaining notes are on the crystal's structure and ground state.", "The crystal lies 21 meV per atom above another structure of this formula, one built by analogy with a form of TiPtAl, in space group P6_3/mmc."]}, "run_times": {"this_property": ["Our DFT code, r²SCAN single point with Bader charges (12 atoms, 486 k-points, spin-polarised): 32 s on 16 vCPUs (AMD EPYC)."]}}